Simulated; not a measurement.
{"formula": "Sr4Mn3O10", "space_group": "I4/mmm", "property": "altermagnetism and spin splitting", "method": {"name": "r²SCAN+U (U = 1.7 eV on Mn)", "program": "dft", "known_error": "Its classing of a given order agreed with a second analysis for all 137 antiferromagnets in our tests, so it is as sure as the calculated order and structure."}, "notes": ["The remaining notes are on the crystal's structure and ground state.", "In our tests on oxides, the gap in r²SCAN with a U missed measured ones by 0.5 eV on average, and was about as often too wide as too narrow.", "r²SCAN+U can choose the wrong magnetic order, or give one to a crystal that really has none."], "caution": "The crystal's structure or ground state is in some doubt; see the notes after the results.", "values": {"is_altermagnet": false, "largest_spin_moment_within_a_sphere_μB": 2.54}, "structure": {"cell": {"a": 3.797, "c": 27.673}, "sites": [["Sr", "4e", 0, 0, 0.2984], ["Sr", "4e", 0, 0, 0.4321], ["Mn", "2a", 0, 0, 0], ["Mn", "4e", 0, 0, 0.1389], ["O", "4c", 0, 0.5, 0], ["O", "4e", 0, 0, 0.0688], ["O", "4e", 0, 0, 0.2076], ["O", "8g", 0, 0.5, 0.1383]], "relaxed_in": "r²SCAN+U (U = 1.7 eV on Mn)", "starting_structure": "a calculated one from the Alexandria database"}, "ground_state": {"method": "r²SCAN+U", "program": "dft", "energy_above_hull_meV_per_atom": 20, "magnetic_order": "antiferromagnetic"}, "notes_on_the_results": {"notes": ["In the calculated order, spins are opposed in all of the Mn1–Mn1 pairs at 3.80 Å and in all of the Mn2–Mn2 pairs at 3.80 Å. An element's sites are numbered as they come in the structure. The real crystal's pattern can be another.", "It isn't an altermagnet, since a translation takes one spin's atoms to the other's, which makes the two spins' bands the same at every k-point. None of the orders that were searched is one.", "The remaining notes are on the crystal's structure and ground state.", "Another structure of this formula, a measured one (COD 1519040) in space group Cmce, lies 15 meV per atom below the crystal."]}}